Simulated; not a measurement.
{"film": "amorphous SrTiO₃", "guest": "Cd", "method": "Plane-wave PAW DFT in our DFT code, at Γ, in fixed periodic cells with one added atom of the guest. Many starts were proposed by a learned potential, and r²SCAN found every structure here, with a cutoff of 330 eV, coarse grids and a held total spin. Energies are single points at those structures, with a free spin and the program's search for lower electronic states, in r²SCAN, r²SCAN+rVV10 and PBEsol at 570 eV, and in HSE06 and DD-PBE0 at 510 eV. (The cutoffs are smooth, and the program's warnings quote their upper ends, 10% higher.) Another method may prefer another site, spin or path than r²SCAN's. DD-PBE0 is PBE0 with 1/ε∞ of exact exchange, here 0.26. A full shell with a wide gap was tested for a magnetic state only in r²SCAN. There is no spin–orbit coupling, and no thermal or zero-point term. A cell's highest filled and lowest empty Kohn–Sham levels are given where they lie at the guest, shifted for its images, which can put them outside the gap.", "cells": "The film is modelled by 6 periodic cells, with no surface, which were chosen from 8 for a low energy and a wide gap. First the learned potential PET-MAD-S 1.6 quenched them from the melt at a median rate of about 60 K/ps, with springs to keep hot anions from pairing. r²SCAN, in an earlier build of our DFT code, then aged each by keeping whichever of over 100 local disturbances lowered it, and r²SCAN+rVV10 relaxed it to zero stress. This record uses 2 of them.", "check_against_measurements": "We found no measured energy of solution or charge level to check these against. Ten ions' bonds in silica, two silicate glasses and As₂Se₃ were a mean of 3.7% from those in X-ray absorption, and mostly too long, which missed our mark of 3%. The measured ions have compensating charges nearby, which these lack, and six are in a glass of another composition.", "known_errors": "Cells scatter by a median 0.14 eV, and in 10 trials another seed's first search moved the stablest energy by a mean of 0.15 eV (each about 6% of a typical one), and at worst by 0.65 eV. In cells four times as large, 9 energies at charge +1 moved by a mean of 0.02 eV (about 1%), 16 at +2 by 0.10 eV (2%), and 10 at higher charges by 0.25 eV (5%), and at worst by 0.53 eV. About a tenth of charged sites have a potential that is centred away from the guest, and can be further off. VASP's r²SCAN, at the same structures, differed from 21 energies of solution by a mean of 0.04 eV (1.5%). A search twice as hard found a site over 0.1 eV lower for 16 of 81 charges, and ended that much higher for 3. Real films have rarer and deeper sites, and other defects, than a few small cells do, and their density may differ.", "film_alone": {"atoms_in_a_cell": {"O": 63, "Sr": 21, "Ti": 21}, "density_g_per_cm3": 4.22, "r²SCAN_permittivity_at_Γ_as_a_median_of_three_cells": {"static": 15.32, "optical": 3.8}, "gap_at_Γ_eV": {"r²SCAN": 3.57, "r²SCAN+rVV10": 3.56, "PBEsol": 3.17, "HSE06": 4.8, "DD-PBE0": 5.67}}, "definitions": "An energy of solution is that of moving one atom from its own crystal (hcp Cd, relaxed in each semilocal method on a dense mesh), or from the vacuum, to the lowest site found in a cell. Any electrons go to or from the middle of that method's gap. A real contact sets another Fermi level, and each eV higher adds the charge × 1 eV, so a negative energy needn't mean that the metal dissolves. A charge is the whole cell's, and needn't be the guest's oxidation state. Its images are corrected by Kumagai and Oba's scheme. Charges from 0 to +2 were tried. A learned potential relaxed over 100 starts in a cell, in its voids and its bonds, and at each charge r²SCAN relaxed the lowest few and some others. In cell 1 r²SCAN also started from low sites found there for Pb, Sb and In. In cell 2 r²SCAN also started from low sites found there for V, In and Au. The guest replaces no atom, so a slow reaction with the film could end lower. A charge has values only if r²SCAN leaves no loose electron, hole or spin in the film in at least half of the cells, though the film's own bonds may take up or give a pair of electrons. A level under 0 or over the gap lies in a band. Two of the film's atoms count as bonded up to 0.33 Å over their covalent radii's sum, unless both are Si, Ge, B or P and they share two or more N, O or C neighbours. A bond is listed as broken or made only if their distance also changes by over 0.5 Å, and a metal's contacts with metals, Si or Ge aren't listed.", "stablest_charge_at_mid-gap": {"r²SCAN": "+2", "r²SCAN+rVV10": "+2", "PBEsol": "+2", "HSE06": "+2", "DD-PBE0": "+2"}, "its_mean_energy_of_solution_eV": {"from_its_crystal": {"r²SCAN+rVV10": -0.31, "PBEsol": 0.23}, "from_the_free_atom": {"r²SCAN": -1.22, "r²SCAN+rVV10": -1.64, "PBEsol": -0.96, "HSE06": -0.92, "DD-PBE0": -0.99}}, "mean_charge_levels_over_the_valence_edge_eV": {"r²SCAN": {"+2/0": 2.68}, "r²SCAN+rVV10": {"+2/0": 2.67}, "PBEsol": {"+2/0": 2.28}, "HSE06": {"+2/0": 3.43}, "DD-PBE0": {"+2/0": 3.89}}, "methods_agree_on": {"the_stablest_charge": true, "the_sign_from_its_crystal": false, "the_sign_from_the_free_atom": true}, "by_charge": {"0": {"mean_from_its_crystal_eV": {"r²SCAN": 1.65, "r²SCAN+rVV10": 1.47, "PBEsol": 1.62}, "mean_from_the_free_atom_eV": {"r²SCAN": 0.58, "r²SCAN+rVV10": 0.14, "PBEsol": 0.43, "HSE06": 1.14, "DD-PBE0": 1.12}, "r²SCAN_lowest_sites": {"cell 1": {"film's_bonds_changed": {"broken": {"Sr–O": 7, "Ti–O": 1}, "made": {"Sr–O": 6, "Ti–O": 1}}, "neighbours_Å": "O 2.41, O 2.66, Sr 3.23, Sr 3.33, Sr 3.44", "guest's_Bader_charge_e": 0.09, "cell's_moment_μB": 0, "highest_filled_level": {"over_the_film's_valence_edge_eV": 1.96, "share_on_the_guest": 0.51}, "atoms_within_3.6_Å_of_the_guest_xyz": "O 1.34 -1.93 0.52; O -0.81 -0.23 2.52; O -2.64 -0.67 -0.98; O 1.95 -0.40 -2.32; Sr 0.23 2.06 2.48; Sr -2.74 1.77 -0.68; O -0.48 -0.18 -3.36; O -0.88 -2.41 -2.28; Sr 1.60 2.04 -2.27; Ti 0.80 -1.55 -3.00; Sr 3.36 -0.94 -0.53; Ti -2.09 -0.98 -2.67; Sr 1.77 -1.15 2.84"}, "cell 2": {"from_its_crystal_eV": 1.9, "film's_bonds_changed": {"made": {"Sr–O": 1}}, "neighbours_Å": "O 2.26, O 2.39, Sr 3.16, Sr 3.32, Sr 3.58", "guest's_Bader_charge_e": 0.21, "cell's_moment_μB": 0, "highest_filled_level": {"over_the_film's_valence_edge_eV": 2.24, "share_on_the_guest": 0.41}, "atoms_within_3.6_Å_of_the_guest_xyz": "O -0.14 -0.52 2.20; O 2.27 -0.74 0.02; Ti 2.29 0.31 -1.56; O -1.68 1.96 1.20; O 1.94 2.03 -0.88; O 0.65 -2.82 -0.75; O -2.24 -1.35 -1.75; Sr -3.14 -0.10 0.31; Ti -1.09 1.09 2.83; O -2.31 1.79 -1.56; Sr -0.10 -1.64 -2.88; O 1.32 0.43 -3.11; Sr 0.20 -2.93 1.75; O 0.59 1.91 2.88; Ti 2.45 -2.53 -0.50; Sr -0.10 2.35 -2.69"}}}, "+1": {"mean_from_its_crystal_eV": {"r²SCAN": 0.79, "r²SCAN+rVV10": 0.61, "PBEsol": 1.05}, "mean_from_the_free_atom_eV": {"r²SCAN": -0.28, "r²SCAN+rVV10": -0.72, "PBEsol": -0.15, "HSE06": 0.18, "DD-PBE0": 0.14}, "r²SCAN_lowest_sites": {"cell 1": {"from_its_crystal_eV": 0.39, "charge_correction_in_that_eV": 0.05, "film's_bonds_changed": {"broken": {"Sr–O": 11, "Ti–O": 1}, "made": {"Sr–O": 9, "Ti–O": 1}}, "neighbours_Å": "O 2.28, O 2.40, O 2.46, O 2.54", "guest's_Bader_charge_e": 0.69, "cell's_moment_μB": 1.0, "guest's_Hirshfeld_moment_μB": 0.44, "highest_filled_level": {"over_the_film's_valence_edge_eV": 2.08, "share_on_the_guest": 0.46}, "atoms_within_3.6_Å_of_the_guest_xyz": "O 1.59 -1.51 0.64; O -0.52 0.21 2.33; O -2.28 -0.12 -0.90; O -0.44 -1.71 -1.83; O 1.86 0.24 -2.26; Ti -1.81 -0.57 -2.64; Ti 1.10 -1.19 -2.95; Sr -2.47 2.26 -0.72; Sr -1.89 -2.96 -0.27; Sr 0.54 2.47 2.48"}, "cell 2": {"from_its_crystal_eV": 1.2, "charge_correction_in_that_eV": 0.08, "film's_bonds_changed": {"made": {"Sr–O": 1}}, "neighbours_Å": "O 2.17, O 2.24, Sr 3.24, Sr 3.42", "guest's_Bader_charge_e": 0.7, "cell's_moment_μB": 1.0, "guest's_Hirshfeld_moment_μB": 0.43, "highest_filled_level": {"over_the_film's_valence_edge_eV": 1.85, "share_on_the_guest": 0.43}, "lowest_empty_level": {"over_the_film's_valence_edge_eV": 2.8, "share_on_the_guest": 0.39}, "atoms_within_3.6_Å_of_the_guest_xyz": "O -0.20 -0.54 2.09; O 2.15 -0.60 -0.14; O -1.69 1.93 1.12; O 0.60 -2.70 -0.78; O 1.87 2.03 -0.93; Ti 2.39 0.39 -1.70; O -2.17 -1.31 -1.70; Ti -1.13 1.11 2.78; Sr -3.22 -0.09 0.31; O -2.25 1.75 -1.61; O 0.56 1.90 2.79; Sr -0.10 -1.64 -3.00; O 1.27 0.45 -3.15; Sr 0.17 -2.96 1.72; Ti 2.41 -2.48 -0.57"}}}, "+2": {"mean_from_its_crystal_eV": {"r²SCAN+rVV10": -0.31, "PBEsol": 0.23}, "mean_from_the_free_atom_eV": {"r²SCAN": -1.22, "r²SCAN+rVV10": -1.64, "PBEsol": -0.96, "HSE06": -0.92, "DD-PBE0": -0.99}, "r²SCAN_lowest_sites": {"cell 1": {"charge_correction_in_that_eV": 0.28, "film's_bonds_changed": {"broken": {"Sr–O": 11, "Ti–O": 1}, "made": {"Sr–O": 7, "Ti–O": 1}}, "neighbours_Å": "O 2.18, O 2.23, O 2.24, O 2.32, O 2.55", "guest's_Bader_charge_e": 1.25, "cell's_moment_μB": 0, "atoms_within_3.6_Å_of_the_guest_xyz": "O 1.67 -1.24 0.64; O -0.36 0.47 2.15; O -2.08 0.19 -0.82; O 1.35 0.55 -1.81; O -0.54 -1.70 -1.83; Ti 1.06 -0.94 -2.82; Ti -1.81 -0.31 -2.61; Sr -1.87 -2.71 0.00; Ti 1.79 -2.97 0.03; Ti -0.93 -0.85 3.35"}, "cell 2": {"from_its_crystal_eV": 0.23, "charge_correction_in_that_eV": 0.36, "film's_bonds_changed": "none", "neighbours_Å": "O 2.15, O 2.22, O 2.22, O 2.25, O 2.46", "guest's_Bader_charge_e": 1.25, "cell's_moment_μB": 0, "atoms_within_3.6_Å_of_the_guest_xyz": "O 0.41 1.86 -1.01; O -0.01 0.69 2.11; O 1.31 -1.43 1.07; O -0.92 -1.11 -1.72; O -2.37 -0.08 0.66; Ti 1.64 -0.16 2.46; Ti -2.75 -0.62 -1.24; Ti -1.83 -0.12 2.60; O 2.01 -1.50 -2.04; Sr 0.60 0.57 -3.13; Sr 0.12 -3.21 -0.61; O -2.79 0.97 -1.89; Sr -1.93 2.91 -0.62"}}}}, "doubts": ["Some of these results are doubtful; see the notes after them."], "notes_on_the_results": {"doubts": ["At charge 0 in cell 1, the film ends 0.31 eV lower in r²SCAN once the guest is taken out again, and that gain isn't counted.", "At charge +2 in cell 1, the film ends 0.31 eV lower in r²SCAN once the guest is taken out again, and that gain isn't counted."]}, "run_times": ["the guest's starting places, by geometry alone, 2 runs: 7 to 9 s each on 4 vCPUs (AMD EPYC 9755).", "relaxations with a learned potential, and not DFT, 12 runs (106 atoms): 6 to 18 s each on one shared H100.", "relaxations at each charge, in r²SCAN at the searches' cutoff, in our DFT code, 2 runs (106 atoms): 55 to 76 s each on one H100.", "relaxations at each charge, in r²SCAN at the searches' cutoff, in our DFT code, 8 runs (106 atoms): 240 to 700 s each on 4 vCPUs (AMD EPYC 9755).", "relaxations of the film with the guest taken out, in r²SCAN at the searches' cutoff, in our DFT code, 7 runs (105 atoms): 88 to 434 s each on 4 vCPUs (AMD EPYC 9755).", "single points in r²SCAN, with the search for lower states, in our DFT code, 5 runs (105 atoms): 108 to 275 s each on 8 vCPUs (AMD EPYC 9755).", "single points in r²SCAN, then r²SCAN+rVV10, then PBEsol, with the search for lower states, in our DFT code, 8 runs (105 to 106 atoms): 117 to 378 s each on 8 vCPUs (AMD EPYC, AMD EPYC 9755).", "single points in HSE06, then DD-PBE0, with the search for lower states, in our DFT code, 2 runs (105 atoms): 17 to 21 s each on one H200.", "single points in HSE06, then DD-PBE0, with the search for lower states, in our DFT code, 6 runs (106 atoms): 18 to 39 s each on one H100.", "the free atom in r²SCAN, in our DFT code (1 atoms): 21 s on 8 vCPUs (AMD EPYC).", "the free atom in r²SCAN+rVV10, in our DFT code (1 atoms): 33 s on 8 vCPUs (AMD EPYC).", "the free atom in PBEsol, in our DFT code (1 atoms): 8 s on 8 vCPUs (AMD EPYC).", "the free atom in HSE06, in our DFT code (1 atoms): 29 s on 8 vCPUs (AMD EPYC).", "the free atom in DD-PBE0, in our DFT code (1 atoms): 39 s on 8 vCPUs (AMD EPYC 9755).", "the guest's own crystal, relaxed in r²SCAN, in our DFT code (2 atoms): 21 s on 8 vCPUs (AMD EPYC).", "the guest's own crystal, relaxed in r²SCAN+rVV10, in our DFT code (2 atoms): 26 s on 8 vCPUs (AMD EPYC).", "the guest's own crystal, relaxed in PBEsol, in our DFT code (2 atoms): 16 s on 8 vCPUs (AMD EPYC)."]}